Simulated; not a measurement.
{"formula": "RbGdCuTe3", "space_group": "Cmcm", "property": "magnetic ground state among collinear orders", "method": {"name": "r²SCAN+rVV10", "program": "dft", "known_error": "On compounds whose moments are Gd's in our tests, it told rightly whether a magnet has a net moment or is an antiferromagnet in 74 of 88, and gave a net moment to 14 of the 68 antiferromagnets. Its competing phases and elements may have used any of our builds. Put on one zero, their energies agreed within 0.13 meV per atom in nine of ten, but about one magnetic run in fifty ended in another state."}, "notes": ["The moments are spins alone, and a site's is that within a sphere whose radius is about 0.4 of its atom's shortest bond.", "A label such as Te1 counts that element's sites, in the structure's order.", "The values with spin–orbit coupling rest on a further run, with no atom moved and the spins started along c. All the others leave it out.", "The polarisation is averaged over about 0.1 eV."], "caution": "Some of these results are doubtful; see the notes after them.", "values": {"magnetic_order": "ferromagnetic", "kind_of_order_is_decided_in_this_method": false, "net_moment_μB_per_formula_unit": 6.73, "magnetisation_T": 0.4, "site_moments_μB": {"Gd": 7.02, "Cu": -0.05, "Te1": -0.04, "Te2": -0.06}, "spin_polarisation_at_fermi_level_percent": 20, "with_spin_orbit": {"sizes_of_spin_moments_μB": {"Gd": 7.0}, "net_spin_moment_μB_per_formula_unit": 6.83}, "without_it_on_the_same_k_points": {"sizes_of_spin_moments_μB": {"Gd": 7.02}, "net_spin_moment_μB_per_formula_unit": 6.66}, "list_of_orders": [{"order": "spins opposed in none of the Gd–Gd pairs at 4.24 Å, none at 5.72 Å and all at 8.37 Å", "energy_meV_per_magnetic_atom": -1.2}, {"order": "parallel spins", "energy_meV_per_magnetic_atom": 0}, {"order": "spins opposed in none of the Gd–Gd pairs at 4.24 Å, half at 5.72 Å and none at 8.37 Å", "energy_meV_per_magnetic_atom": 2.0}, {"order": "spins opposed in none of the Gd–Gd pairs at 4.24 Å, half at 5.72 Å and all at 8.37 Å", "energy_meV_per_magnetic_atom": 2.4}, {"order": "spins opposed in none of the Gd–Gd pairs at 4.24 Å, all at 5.72 Å and none at 8.37 Å", "energy_meV_per_magnetic_atom": 3.7}]}, "structure": {"cell": {"a": 4.239, "b": 16.197, "c": 11.441}, "sites": [["Rb", "4c", 0, 0.257, 0.25], ["Gd", "4a", 0, 0, 0], ["Cu", "4c", 0, 0.5355, 0.25], ["Te", "4c", 0, 0.9374, 0.25], ["Te", "8f", 0, 0.3706, 0.5654]], "relaxed_in": "r²SCAN+rVV10", "starting_structure": "a calculated one from the Open Quantum Materials Database"}, "ground_state": {"method": "r²SCAN+rVV10", "program": "dft", "energy_above_hull_meV_per_atom": 52}, "notes_on_the_results": {"notes": ["By their coarse meshes of k-points, the list's energies can be several meV off.", "The magnetic order is undecided, since the lowest states are too close to rank with confidence. One of them has opposed spins and no net moment, and the values are for another. The pairs that Te bridges at over 140° are Gd–Te–Gd at 5.72 Å (141°).", "This is the lowest state found from nine collinear starts. The list's distances and energies, per Gd, are from rougher runs with fewer k-points, on the structure relaxed from parallel spins. With the full k-points, and relaxed only where that promised a gain, the best other state lies 0.5 meV per Gd higher. The list leaves out further states, from +4.1 up.", "r²SCAN+rVV10 can choose the wrong magnetic order in a metal."]}}